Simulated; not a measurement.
{"formula": "Ca5MnO6", "space_group": "C2/m", "property": "magnetic ground state among collinear orders", "method": {"name": "r²SCAN+U (U = 1.7 eV on Mn)", "program": "dft", "known_error": "On oxides and halides with a U in our tests, it told rightly whether a magnet has a net moment or is an antiferromagnet in 158 of 184, missed measured ordered moments by 0.3 μB on average, and gave an order to 10 of 11 that really have none. Its competing phases and elements may have used one too. Put on one zero, their energies agreed within 0.13 meV per atom in nine of ten, but about one magnetic run in fifty ended in another state."}, "notes": ["The moments are spins alone, and a site's is that within a sphere whose radius is about 0.4 of its atom's shortest bond.", "A label such as O3 counts that element's sites, in the structure's order.", "In our tests on oxides of divalent Mn or Ni, the gap in r²SCAN with a U was mostly too narrow, by up to 1.8 eV."], "caution": "Some of these results are doubtful; see the notes after them.", "values": {"magnetic_order": "antiferromagnetic", "kind_of_order_is_decided_in_this_method": true, "net_moment_μB_per_formula_unit": 0.0, "site_moments_μB": {"Mn": [4.35, -4.35], "O3": [0.03, -0.03]}, "list_of_orders": [{"order": "the ground state's order (spins opposed in all of the Mn–Mn pairs at 3.35 Å, none at 5.80 Å and half at 8.84 Å)", "energy_meV_per_magnetic_atom": -2.3}, {"order": "spins opposed in all of the Mn–Mn pairs at 3.35 Å, all at 5.80 Å and half at 8.84 Å", "energy_meV_per_magnetic_atom": -2.0}, {"order": "spins opposed in half of the Mn–Mn pairs at 3.35 Å, all at 5.80 Å and 1/4 at 8.84 Å", "energy_meV_per_magnetic_atom": -1.3}, {"order": "spins opposed in none of the Mn–Mn pairs at 3.35 Å, all at 5.80 Å and none at 8.84 Å", "energy_meV_per_magnetic_atom": -0.3}, {"order": "parallel spins", "energy_meV_per_magnetic_atom": 0}]}, "structure": {"cell": {"a": 17.358, "b": 3.354, "c": 5.802, "beta": 109.39}, "sites": [["Ca", "2a", 0, 0, 0], ["Ca", "4i", 0.1647, 0, 0.8299], ["Ca", "4i", 0.335, 0, 0.6657], ["Mn", "2d", 0, 0.5, 0.5], ["O", "4i", 0.0793, 0, 0.4197], ["O", "4i", 0.2491, 0, 0.2521], ["O", "4i", 0.418, 0, 0.0893]], "relaxed_in": "r²SCAN+U (U = 1.7 eV on Mn)", "starting_structure": "a calculated one from the Materials Project"}, "ground_state": {"method": "r²SCAN+U", "program": "dft", "energy_above_hull_meV_per_atom": 16}, "notes_on_the_results": {"notes": ["By their coarse meshes of k-points, the list's energies can be several meV off.", "Spins are opposed in all of the Mn–Mn pairs at 3.35 Å. The spins form alternating (110) layers, 3.3 Å apart.", "This is the lowest state found from seven collinear starts. The list's distances and energies, per Mn, are from rougher runs with fewer k-points, on the structure relaxed from parallel spins. With the full k-points, and relaxed only where that promised a gain, this state lies 2.3 meV per Mn below parallel spins. Relaxing this order promised next to no gain, so its structure is the one to which the parallel start relaxed. The list leaves out further states, from −0.3 up."]}}